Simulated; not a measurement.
{"series": "Permittivity and gap: perovskite ASnO₃, as a (110) film at −2% biaxial strain", "what_changes": "A", "about": "These values are gathered from the members' own records, and the series may have further members that aren't given here. A pair of members is compared in the methods that have both. The methods disagree on it if two put it in opposite orders, each by more than any stated margin, and it's otherwise too close to tell if one is within that margin. Signs are counted likewise. A percentage is null where the mean size is within the margin. Agreement between methods doesn't show that they're right.", "quantities": [{"quantity": "1000 over the static permittivity normal to the film", "methods_and_checks": ["DFT in VASP at 0 K, in small ordered cells, from structures that the learned potential PET-MAD proposed. Each functional has its own relaxations. A ferroelectric cell's permittivity is that of one frozen domain. So a dopant or strain that makes it more polar can lower it here, and yet raise it at room temperature, by bringing the Curie point nearer. No such permittivity has a check against measurements. Of the checks against measurements that bear on such cells, r²SCAN+rVV10 passed 2 and missed 1, as the members' records say."], "members": [{"member": "Ba", "note": "Its own record lists a doubt.", "r²SCAN+rVV10": 52.9, "PBEsol": 51.7, "LDA": 54.2}, {"member": "Sr", "r²SCAN+rVV10": 62.7, "PBEsol": 61.0, "LDA": 65.0}], "agreement": {"margin": 0.6, "all methods": {"on_each_member's_sign": {"agree": 2, "disagree": 0}, "on_each_pair's_order": {"agree": 1, "disagree": 0}}, "PBEsol against r²SCAN+rVV10": {"on_each_member's_sign": {"agree": 2, "disagree": 0}, "on_each_pair's_order": {"agree": 1, "disagree": 0}, "mean_difference": -1.45, "mean_absolute_difference_as_percent_of_the_mean_size": 2.5, "mean_absolute_difference_in_changes_between_members_as_percent_of_their_mean_size": 5.1}, "LDA against r²SCAN+rVV10": {"on_each_member's_sign": {"agree": 2, "disagree": 0}, "on_each_pair's_order": {"agree": 1, "disagree": 0}, "mean_difference": 1.8, "mean_absolute_difference_as_percent_of_the_mean_size": 3.1, "mean_absolute_difference_in_changes_between_members_as_percent_of_their_mean_size": 10.2}}}, {"quantity": "1000 over the mean static permittivity", "methods_and_checks": ["DFT in VASP at 0 K, in small ordered cells, from structures that the learned potential PET-MAD proposed. Each functional has its own relaxations. A ferroelectric cell's permittivity is that of one frozen domain. So a dopant or strain that makes it more polar can lower it here, and yet raise it at room temperature, by bringing the Curie point nearer. No such permittivity has a check against measurements. Of the checks against measurements that bear on such cells, r²SCAN+rVV10 passed 2 and missed 1, as the members' records say."], "members": [{"member": "Ba", "note": "Its own record lists a doubt.", "r²SCAN+rVV10": 58.4, "PBEsol": 53.5, "LDA": 56.3}, {"member": "Sr", "r²SCAN+rVV10": 70.2, "PBEsol": 66.0, "LDA": 70.0}], "agreement": {"margin": 0.6, "all methods": {"on_each_member's_sign": {"agree": 2, "disagree": 0}, "on_each_pair's_order": {"agree": 1, "disagree": 0}}, "PBEsol against r²SCAN+rVV10": {"on_each_member's_sign": {"agree": 2, "disagree": 0}, "on_each_pair's_order": {"agree": 1, "disagree": 0}, "mean_difference": -4.55, "mean_absolute_difference_as_percent_of_the_mean_size": 7.1, "mean_absolute_difference_in_changes_between_members_as_percent_of_their_mean_size": 5.9}, "LDA against r²SCAN+rVV10": {"on_each_member's_sign": {"agree": 2, "disagree": 0}, "on_each_pair's_order": {"agree": 1, "disagree": 0}, "mean_difference": -1.15, "mean_absolute_difference_as_percent_of_the_mean_size": 1.8, "mean_absolute_difference_in_changes_between_members_as_percent_of_their_mean_size": 16.1}}}, {"quantity": "the permittivity between fields of ±1 MV/cm normal to the film", "methods_and_checks": ["DFT in VASP at 0 K, in small ordered cells, from structures that the learned potential PET-MAD proposed. Each functional has its own relaxations. For such cells it has no check against measurements."], "members": [{"member": "Ba", "note": "Its own record lists a doubt.", "r²SCAN+rVV10": 18.9, "PBEsol": 19.3, "LDA": 18.5}, {"member": "Sr", "r²SCAN+rVV10": 16.0, "PBEsol": 16.3, "LDA": 15.4}], "agreement": {"margin": 0.6, "all methods": {"on_each_member's_sign": {"agree": 2, "disagree": 0}, "on_each_pair's_order": {"agree": 1, "disagree": 0}}, "PBEsol against r²SCAN+rVV10": {"on_each_member's_sign": {"agree": 2, "disagree": 0}, "on_each_pair's_order": {"agree": 1, "disagree": 0}, "mean_difference": 0.35, "mean_absolute_difference_as_percent_of_the_mean_size": 2.0, "mean_absolute_difference_in_changes_between_members_as_percent_of_their_mean_size": 3.4}, "LDA against r²SCAN+rVV10": {"on_each_member's_sign": {"agree": 2, "disagree": 0}, "on_each_pair's_order": {"agree": 1, "disagree": 0}, "mean_difference": -0.5, "mean_absolute_difference_as_percent_of_the_mean_size": 2.9, "mean_absolute_difference_in_changes_between_members_as_percent_of_their_mean_size": 6.9}}}, {"quantity": "the gap, in eV", "methods_and_checks": ["DFT in VASP at 0 K, in small ordered cells, from structures that the learned potential PET-MAD proposed. Each functional has its own relaxations, but for the hybrids and any G₀W₀, which are on the r²SCAN+rVV10 structures. Of the checks against measurements that bear on such cells, HSE06 passed 1 and missed none, as the members' records say."], "members": [{"member": "Ba", "note": "Its own record lists a doubt.", "r²SCAN+rVV10": 1.94, "PBEsol": 1.33, "LDA": 1.61, "HSE06": 2.97, "dielectric-dependent hybrid": 3.29}, {"member": "Sr", "r²SCAN+rVV10": 2.92, "PBEsol": 2.2, "LDA": 2.46, "HSE06": 3.9, "dielectric-dependent hybrid": 4.45}], "agreement": {"margin": 0.02, "all methods": {"on_each_member's_sign": {"agree": 2, "disagree": 0}, "on_each_pair's_order": {"agree": 1, "disagree": 0}}, "PBEsol against r²SCAN+rVV10": {"on_each_member's_sign": {"agree": 2, "disagree": 0}, "on_each_pair's_order": {"agree": 1, "disagree": 0}, "mean_difference": -0.665, "mean_absolute_difference_as_percent_of_the_mean_size": 27.4, "mean_absolute_difference_in_changes_between_members_as_percent_of_their_mean_size": 11.2}, "LDA against r²SCAN+rVV10": {"on_each_member's_sign": {"agree": 2, "disagree": 0}, "on_each_pair's_order": {"agree": 1, "disagree": 0}, "mean_difference": -0.395, "mean_absolute_difference_as_percent_of_the_mean_size": 16.3, "mean_absolute_difference_in_changes_between_members_as_percent_of_their_mean_size": 13.3}, "HSE06 against r²SCAN+rVV10": {"on_each_member's_sign": {"agree": 2, "disagree": 0}, "on_each_pair's_order": {"agree": 1, "disagree": 0}, "mean_difference": 1.01, "mean_absolute_difference_as_percent_of_the_mean_size": 41.4, "mean_absolute_difference_in_changes_between_members_as_percent_of_their_mean_size": 5.1}, "dielectric-dependent hybrid against r²SCAN+rVV10": {"on_each_member's_sign": {"agree": 2, "disagree": 0}, "on_each_pair's_order": {"agree": 1, "disagree": 0}, "mean_difference": 1.44, "mean_absolute_difference_as_percent_of_the_mean_size": 59.3, "mean_absolute_difference_in_changes_between_members_as_percent_of_their_mean_size": 18.4}}}]}